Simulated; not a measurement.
{"formula": "CrWO4", "space_group": "Cmmm", "property": "quasiparticle band gap", "method": {"name": "G₀W₀ from r²SCAN, without phonons or spin–orbit coupling", "program": "VASP 6.6.1", "known_error": "In our tests on 16 magnetic insulators of 3d metals, G₀W₀ from r²SCAN missed the measured gap, mostly an optical one, by 0.35 eV on average and by 1.1 at worst, and was usually too narrow, but in one more, which r²SCAN leaves nearly without a gap, it was 2.3 eV too narrow."}, "notes": ["The remaining notes are on the crystal's structure and ground state.", "The gap in r²SCAN+U may be too narrow, but a U on Mo or W can also open a gap in a crystal that is really a metal.", "The magnetic orders were compared without spin–orbit coupling, which is strong on W, and can change which is lowest.", "r²SCAN+U can choose the wrong magnetic order, or give one to a crystal that really has none."], "caution": "The crystal's structure or ground state is in some doubt; see the notes after the results.", "structure": {"cell": {"a": 6.367, "b": 6.48, "c": 3.109}, "sites": [["Cr", "2a", 0, 0, 0], ["W", "2c", 0.5, 0, 0.5], ["O", "4h", 0.1997, 0, 0.5], ["O", "4i", 0, 0.305, 0]], "relaxed_in": "r²SCAN+U (U = 1 eV on Cr and 3 eV on W)", "starting_structure": "a calculated one from the Materials Project"}, "values": {"band_gap_eV": null}, "ground_state": {"method": "r²SCAN+U", "program": "our DFT code", "energy_above_hull_meV_per_atom": 0, "band_gap_eV": 0.78, "band_gap_with_spin_orbit_eV": 0.8, "magnetic_order": "ferromagnetic"}, "notes_on_the_results": {"notes": ["G₀W₀ gives no result, since VASP's run in r²SCAN ended with no gap, and so would screen the crystal as a metal.", "The remaining notes are on the crystal's structure and ground state.", "The gap depends on the magnetic order: on the k-points of the final runs in r²SCAN+U, an order with opposed spins at +12.1 meV per Cr or W atom has a gap about 0.5 eV wider than the given order's.", "A U works against bonds between atoms of Mo or W, and favours moments in their place. In this crystal, atoms of Mo or W have moments, and their polyhedra share edges or faces. Not all such neighbours really bond. But if these do, their moments, their couplings and the gap may be false, and a form with shorter bonds may be more stable. An oxide may also seem much more stable than it is: of 36 with such moments, the U lowered the energy above the hull in 28, and by over 100 meV per atom in 11."]}, "run_times": {"this_property": ["VASP, ground state for G₀W₀, unfinished (6 atoms, 8 k-points): 1.8 min on 16 vCPUs (Intel Xeon)."]}}